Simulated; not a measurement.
{"formula": "YTa2Fe9", "space_group": "R-3m", "property": "Bader charges", "method": {"name": "r²SCAN, with Bader's analysis of the density", "program": "our DFT code", "known_error": "In our tests on over 100 crystals, our DFT code's and VASP's mean charges of an element differed by 0.01 e in the median, and by about 0.3 e at most, in perchlorates, where our DFT code's match a calculation with all the electrons."}, "notes": ["Sites are numbered by element in the order of the structure's list, and are given only where an element's atoms differ by 0.05 e or more.", "A Bader charge is not an oxidation state: in a salt it's usually smaller, and in an alloy it also counts how the atoms share the space.", "Our own script averages the atoms' charges, and gives any maximum of the density on a bond between two like atoms of a non-metal or metalloid to those atoms.", "Electrons between the atoms, as in an electride, count as an atom's unless the density has a maximum there.", "The values leave out spin–orbit coupling.", "The remaining notes are on the crystal's structure and ground state.", "r²SCAN puts the magnetic metals Cr, Fe and Co too low in energy beside many of their compounds, so one that has been made can seem unstable, most of all where that element is among its competing phases.", "r²SCAN can give a metal moments that are too large, or that the real one lacks, and can choose the wrong order."], "structure": {"cell": {"a": 4.933, "c": 23.681}, "sites": [["Y", "3a", 0, 0, 0], ["Ta", "6c", 0, 0, 0.1445], ["Fe", "3b", 0, 0, 0.5], ["Fe", "6c", 0, 0, 0.3333], ["Fe", "18h", 0.1652, 0.8348, 0.2473]], "relaxed_in": "r²SCAN", "starting_structure": "a calculated one from the Alexandria database"}, "values": {"mean_charges_e": {"Y": 1.63, "Ta": 0.87, "Fe": -0.38}, "charges_of_unlike_sites_e": {"Fe1": -0.39, "Fe2": -0.3, "Fe3": -0.4}, "mean_basin_volumes_Å3": {"Y": 13.9, "Ta": 16.0, "Fe": 13.4}}, "ground_state": {"method": "r²SCAN", "program": "our DFT code", "energy_above_hull_meV_per_atom": 7, "magnetic_order": "ferrimagnetic"}, "run_times": {"this_property": ["Our DFT code, r²SCAN single point with Bader charges (12 atoms, 500 k-points, spin-polarised): 27 s on 16 vCPUs (AMD EPYC)."]}}